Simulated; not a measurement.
{"fragment": "MoH(EtCp)", "formula": "MoC7H10", "abbreviations": {"EtCp": "ethylcyclopentadienyl, C7H9"}, "face": "Mo(110)", "about": "Part of a network of reactions for the thermal atomic layer deposition of Mo on itself. The slab was cut from the crystal at rev-vdW-DF2's lattice (a = 3.149 Å), and is 6.7 Å thick, with its lowest 50% of atoms held. In rev-vdW-DF2's tests of this slab with Cl, CO and an adatom, a finer k-mesh than the energies' moved an energy of adsorption by up to 0.03 eV (1.5%), a wider cell (where the site was the same) by 0.02 eV (0.8%), and more held layers by 0.02 eV (0.9%), where the percentages are of those energies' mean size. ", "method": "Plane-wave PAW DFT. rev-vdW-DF2 made the structures and vibrations, from starts that learned potentials proposed, and r²SCAN+rVV10, optB88-vdW and RPBE are single points on those structures. optB88-vdW is close kin to rev-vdW-DF2, so their agreement shows little, and RPBE has no dispersion, so it binds large fragments too weakly. A star marks what is adsorbed. Each fragment is alone in its cell on a clean face, where a film that grows is crowded and rough. Energies are electronic, with no zero-point energy unless they say so. The slab is Mo64, with its lowest 32 atoms held, in a cell of 1.12 nm² by 25 Å, with a dipole correction. Its k-mesh is 2×2 shifted for structures and 3×3 for energies, which are extrapolated from a Gaussian smearing of 0.2 eV. Each energy had a search for lower electronic states. rev-vdW-DF2's also tested for a magnet, and the other methods have spin only where it found one. Free molecules and solids were relaxed in rev-vdW-DF2 too, in cells and meshes of their own, and each method has one cutoff for them and the slab. Atoms count as bonded within 1.22 times the sum of their covalent radii plus 0.1 Å, and hollows of different stacking aren't told apart. Wavenumbers are with the slab held still, so by the reduced mass the stretch of a bond to one of its atoms is too low, by up to about half where that atom is much the lighter.", "search": "The learned potential PET-MAD relaxed 112 starts, which were made by docking it at random sites. It then tried 96 changes to the lowest. Another learned potential relaxed 144 more starts. DFT relaxed 7 of the proposed structures. Its state came from none of those searches' starts, but from a second search or a saddle's descent.", "known_errors": ["Against 9 binding energies of H, O and small molecules on Ru, Rh and Ir, derived from measurements, the mean absolute error was 0.33 eV (29% of the mean size) in rev-vdW-DF2, 0.49 (43%) in r²SCAN+rVV10, 0.33 (29%) in optB88-vdW and 0.29 (25%) in RPBE. In rev-vdW-DF2, all of them were too strong. RPBE's error is mostly that of NH₃ and two alkanes, which it binds too weakly or not at all. In rev-vdW-DF2, 7 differences between them of over 0.2 eV (0.61 on average) were 25% off, and 100% had the right sign. So rev-vdW-DF2 missed our pass mark (0.2 eV and 25%, with differences under 50% off and 85% right in sign). Trends between faces are barely tested. No measured case had a halogen, a precursor or a large ligand, or was on Mo or a compound.", "In all 26 whole reactions that were checked against tabulated enthalpies (of metal halides, carbonyls and RuO₄), all four methods put the way from the gaseous precursor to the film too far uphill, by a mean 1.6 to 1.9 eV a molecule (47% to 57% of the mean size). Their spread doesn't show this error, and how it's shared among the steps is unknown.", "A random 75 early fragments were searched again, about three times as hard and from another seed. In rev-vdW-DF2 that found a state over 0.1 eV lower (3% of a mean formation energy) in 6 of them, by at most 0.8 eV. The larger ones among them had had about 50 to 65 starts on PET-MAD, where later ones have 112."], "first_starts_that_became_something_else_on_PET-MAD": {"Mo(EtCp)* + H*": 3}, "formation_energy_eV": {"reaction": "Mo(solid) + 7 CH4(g) → MoH(EtCp)* + 9 H2(g)", "rev-vdW-DF2": 4.88, "r²SCAN+rVV10": 5.5, "optB88-vdW": 4.99, "RPBE": 7.58, "range": "2.70 eV, 47% of their mean size (0.62 eV without RPBE)", "signs": "agree"}, "in_rev-vdW-DF2": {"bonded": "Mo to 4 Mo; C to 1 Mo (×2); C to 3 Mo (×2); C to 2 Mo; H to 1 Mo", "bonds_to_the_slab_Å": {"Mo1–Mo(s)": [2.41, 2.43, 2.81, 2.88], "C9–Mo(s)": [2.14], "C10–Mo(s)": [2.38, 2.6, 2.62], "C12–Mo(s)": [2.14], "C14–Mo(s)": [2.33, 2.4], "C16–Mo(s)": [2.48, 2.56, 2.67], "H18–Mo(s)": [1.88]}, "own_bonds_Å": {"C2–C6": 1.52, "C6–C9": 1.51, "C9–C10": 1.48, "Mo1–C12": 2.46, "C10–C12": 1.5, "C12–C14": 1.51, "C9–C16": 1.49, "C14–C16": 1.52, "Mo1–H18": 1.89}, "bader_charge_e": -1.52, "bader_charges_e": {"Mo1": 0.26, "C2": 0.02, "C6": 0.07, "C9": -0.17, "C10": -0.3, "C12": -0.33, "C14": -0.3, "C16": -0.32}, "work_function_eV": {"clean": 4.84, "with_it": 3.85}, "d_band_centre_of_the_bonded_atoms_when_clean_eV": -0.21, "largest_move_of_a_slab_atom_Å": 0.17, "wavenumbers_cm-1": "70 91 99 115 132 172 191 218 225 261 309 346 403 417 442 522 531 645 680 734 741 765 807 852 872 906 920 939 967 1012 1016 1065 1119 1147 1164 1167 1197 1243 1276 1280 1306 1334 1388 1412 1436 2693 2751 2861 2868 2931 2950 2956 3003 3022", "poses_and_their_eV_above_it_on_the_structures_mesh": [["Mo to 4 Mo; C to 1 Mo (×2); C to 3 Mo (×2); C to 2 Mo; H to 1 Mo", 0.0], ["Mo to 4 Mo; H to 1 Mo; C to 1 Mo (×3); C to 2 Mo; C to 3 Mo; H to 2 Mo", 0.12], ["Mo to 4 Mo; H to 1 Mo", 0.14], ["Mo to 4 Mo; H to 2 Mo", 0.2], ["Mo to 4 Mo; C to 1 Mo (×2); C to 3 Mo; H to 1 Mo; H to 2 Mo", 0.21]], "structure_Å": "Mo1 0.00 0.00 1.86; C2 -6.91 1.73 3.16; H3 -7.53 1.54 4.05; H4 -7.50 1.32 2.31; H5 -6.82 2.82 3.02; C6 -5.56 1.04 3.28; H7 -5.71 -0.05 3.27; H8 -5.12 1.29 4.27; C9 -4.53 1.38 2.22; C10 -3.39 0.47 1.99; H11 -3.47 -0.57 2.36; C12 -2.11 1.21 2.27; H13 -1.57 0.95 3.22; C14 -2.47 2.66 2.06; H15 -1.90 3.39 2.63; C16 -3.99 2.75 2.00; H17 -4.50 3.57 2.52; H18 1.58 -1.04 1.98; Mo(s) -0.86 -1.29 0.02; Mo(s) -1.78 1.37 0.16; Mo(s) 1.91 -1.30 0.15; Mo(s) 0.93 1.32 0.04; Mo(s) -4.56 1.27 0.08; Mo(s) -3.59 -1.27 0.04; Mo(s) -2.72 3.82 0.06; Mo(s) -5.41 3.88 0.04"}, "notes_on_the_results": {"doubts": ["It has a ring that lies on the slab, and holds its Mo by only one carbon, so it's well on the way to splitting."]}, "run_times": ["a search for a fragment's poses with the learned potential PET-MAD (82 atoms): 1,158 s on 16 vCPUs (Intel Xeon).", "relaxations with a learned potential, and not DFT (82 atoms): 35 s on one shared H100.", "rev-vdW-DF2 relaxation of a slab, 8 runs (64 to 82 atoms): 29 to 950 s each on 16 vCPUs (AMD EPYC, Intel Xeon).", "rev-vdW-DF2 single point on a slab, with a search for lower electronic states, 3 runs (64 to 82 atoms): 20 to 1,080 s each on 16 vCPUs (AMD EPYC, Intel Xeon).", "r²SCAN+rVV10 single point on a slab, with a search for lower electronic states, 2 runs (64 to 82 atoms): 166 to 381 s each on 16 vCPUs (AMD EPYC, Intel Xeon).", "optB88-vdW single point on a slab, with a search for lower electronic states, 2 runs (64 to 82 atoms): 41 to 214 s each on 16 vCPUs (AMD EPYC, Intel Xeon).", "RPBE single point on a slab, with a search for lower electronic states, 2 runs (64 to 82 atoms): 45 to 81 s each on 16 vCPUs (AMD EPYC, Intel Xeon).", "rev-vdW-DF2 force constants of an adsorbate by finite differences in the DFT code, 3 runs (82 atoms): 578 to 842 s each on 16 vCPUs (AMD EPYC, Intel Xeon)."]}